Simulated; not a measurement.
{"subject": "Segregation of B to the coincidence interface of Rh(111) with N-terminated wurtzite AlN(000-1)", "series": ["Guests at the coincidence interface of Rh(111) with N-terminated wurtzite AlN(000-1), in which the guest changes", "B at the interfaces of Rh (fcc), in which the other material or the faces that meet changes"], "method": "Plane-wave PAW r²SCAN, at a cutoff of 510 eV, with no spin–orbit coupling, zero-point energy or entropy. The periodic cell has 156 sites and one guest for every 0.75 nm² of the interface, 9.3 Å from its images. Its size is fixed, and its second interface, whose atoms are held, is 15.3 Å away across the Rh. The learned potential PET-MAD proposed forms at the interface from 50 starts. r²SCAN relaxed 6 of those forms, mostly the likeliest to be lowest. The perfect crystal, in a cell of 108 sites, was searched likewise. The starts had the guest both on sites and in holes, and an atom that it replaces goes to the perfect crystal. A guest beside a vacancy wasn't tried, and a large one may lie lower there. Nor was it tried on the sites of the AlN or inside that, where it may lie lower. Relaxations ran to 0.015 eV/Å, looser than the program's default, on 6 k-points with a Gaussian smearing of 0.25 eV. Each energy is a single point on 30 k-points, at a smearing of 0.15 eV, with a search for lower electronic states, extrapolated to no smearing. In those the program solves a few k-points and interpolates to the rest, which isn't its default, and the search's trials take a coarser mesh. The other cells' meshes are about as dense. The other methods are such single points on r²SCAN's lowest structures, scaled to their own volume of Rh: PBEsol (480 eV, lengths × 0.9943) and RPBE (480 eV, lengths × 1.0142). Neighbours are an element's atoms up to 1.25 times as far as its nearest. A segregation energy is a form's energy less that of the guest's lowest form in the perfect crystal, so a negative one means that the interface binds it. Whether the guest would dissolve or precipitate isn't tested.", "known_errors": "In our tests on 6 cases at interfaces, twice the area moved the lowest segregation energy by 0.04 eV on average (8% of the mean size, and at most 0.11 eV), and the change in the work of separation by 0.07 eV on average (8% of the mean size, and at most 0.18 eV). Harder searches on other potentials found a form over 0.05 eV lower, in the bulk or at the interface, in none of 20 random cases, and on the faces in 4 of 20. None of those tests had a compound wire or SiO2. ", "lab_check": "Too few measurements could be compared to pass or fail our segregation energies at interfaces. Against the only one, a loosely measured enthalpy at Al's interface with Al₂O₃, r²SCAN bound the guest too weakly, by 57% of the measured size.", "clean_interface": {"method": "r²SCAN", "surface_cells_of_wire_and_partner": [4, 3], "angle_between_their_shortest_lattice_vectors_deg": 30.0, "wire_strain_percent": 0, "partner_principal_strains_percent": [-0.1, -0.1], "wire_thickness_A": 15.3, "partner_thickness_A": 10.3, "wire_atoms_in_a_full_layer": 12, "wire_atoms_added_at_the_interface": 0, "wires_outer_layers": [{"atoms": 12, "spacing_from_the_partners_first_layer_A": 2.05}], "pairs_across_the_interface": {"Rh-Al": {"shortest_A": 2.76, "within_3.16_A": {"pairs_per_nm2": 12.0, "mean_A": 2.76}}, "Rh-N": {"shortest_A": 2.16, "within_2.56_A": {"pairs_per_nm2": 12.0, "mean_A": 2.16}}}, "work_of_separation_J_m2": 3.17, "work_of_parting_one_layer_within_the_wire_J_m2": 4.23, "found_by": "learned potentials' searches over translations and the number of the wire's atoms, with the lowest forms relaxed in r²SCAN. The orientation and termination were chosen, and the interface was kept sharp."}, "in_the_perfect_crystal": [{"form": "interstitial", "r²SCAN": {"nearest_site_of_the_clean_cell_A": 1.9, "guest_to_neighbours_A": {"Rh": [2.03, 2.03, 2.03, 2.03, 2.03, 2.03]}, "guest_Voronoi_volume_A3": 8.3, "largest_move_of_the_host_A": 0.13, "guest_Bader_charge_e": 0.31}}, {"form": "in place of Rh", "r²SCAN": {"site_without_the_guest": {"neighbours": "12 Rh at a mean 2.69 Å", "Voronoi_volume_A3": 13.7}, "guest_off_that_site_A": 1.3, "guest_to_neighbours_A": {"Rh": [2.03, 2.03, 2.03, 2.03, 2.5]}, "guest_Voronoi_volume_A3": 12.1, "largest_move_of_the_host_A": 0.06, "guest_Bader_charge_e": 0.33, "above_the_lowest_eV": 1.23}}], "at_the_interface": [{"form": "interstitial, on the plane", "such_places_per_nm2": 11.99, "r²SCAN": {"nearest_site_of_the_clean_cell_A": 1.17, "guest_to_neighbours_A": {"N": [1.41], "Rh": [1.94, 2.01, 2.1]}, "guest_Voronoi_volume_A3": 9.0, "largest_move_of_the_host_A": 0.48, "guest_Bader_charge_e": 1.13, "segregation_energy_eV": -0.4}}, {"form": "interstitial, 2.0 Å from the plane", "such_places_per_nm2": 4.0, "r²SCAN": {"nearest_site_of_the_clean_cell_A": 1.87, "guest_to_neighbours_A": {"Rh": [2.02, 2.02, 2.02, 2.06, 2.06, 2.06]}, "guest_Voronoi_volume_A3": 8.5, "largest_move_of_the_host_A": 0.17, "guest_Bader_charge_e": 0.32, "segregation_energy_eV": -0.32}}, {"form": "interstitial, on the plane", "such_places_per_nm2": 11.99, "r²SCAN": {"nearest_site_of_the_clean_cell_A": 1.05, "guest_to_neighbours_A": {"N": [1.39]}, "guest_Voronoi_volume_A3": 9.1, "largest_move_of_the_host_A": 0.44, "guest_Bader_charge_e": 1.13, "segregation_energy_eV": -0.21}}, {"form": "in place of Rh, 1.1 Å from the plane (the roomiest site)", "such_places_per_nm2": 4.0, "r²SCAN": {"site_without_the_guest": {"neighbours": "9 Rh at a mean 2.66 Å, 3 N at a mean 2.79 Å and 3 Al at a mean 3.21 Å", "Voronoi_volume_A3": 13.8}, "guest_off_that_site_A": 0.44, "guest_to_neighbours_A": {"Rh": [2.2, 2.21, 2.21, 2.29, 2.29, 2.29]}, "guest_Voronoi_volume_A3": 11.6, "largest_move_of_the_host_A": 0.45, "guest_Bader_charge_e": 0.2, "segregation_energy_eV": -0.13}}, {"form": "interstitial, 2.0 Å from the plane", "such_places_per_nm2": 11.99, "r²SCAN": {"nearest_site_of_the_clean_cell_A": 1.81, "guest_to_neighbours_A": {"Rh": [1.99, 2.01, 2.03, 2.03, 2.05, 2.07]}, "guest_Voronoi_volume_A3": 8.4, "largest_move_of_the_host_A": 0.21, "guest_Bader_charge_e": 0.33, "segregation_energy_eV": -0.12}}, {"form": "in place of Rh, 1.6 Å from the plane (the tightest site)", "such_places_per_nm2": 11.99, "r²SCAN": {"site_without_the_guest": {"neighbours": "1 N at a mean 2.16 Å, 9 Rh at a mean 2.69 Å and 3 Al at a mean 3.21 Å", "Voronoi_volume_A3": 13.4}, "guest_off_that_site_A": 1.07, "guest_to_neighbours_A": {"Rh": [2.06, 2.1, 2.1, 2.12, 2.16]}, "guest_Voronoi_volume_A3": 11.3, "largest_move_of_the_host_A": 1.01, "guest_Bader_charge_e": 0.27, "segregation_energy_eV": 0.14}}], "lowest_form": {"segregation_energy_eV": {"r²SCAN": -0.4, "PBEsol": -0.25, "RPBE": -0.36}, "agreement": "The methods agree on the sign. In r²SCAN, PBEsol and RPBE the interface binds the guest. They span 0.15 eV, or 38% of the largest."}, "cohesion": {"method": "The cell is parted between its two materials by 13 Å of vacuum, with a dipole correction, and relaxed. The change in the work of separation is the guest's energy on the faces less that in its lowest form at the interface (Rice and Wang's measure), so a positive one strengthens it and a negative one embrittles it. This is ideal brittle parting, with no plasticity, and it matters only as far as the guest gathers there. r²SCAN relaxed 5 of the potential's forms on the faces. The two materials stay joined at the cell's second interface.", "lab_check": "This sort missed its lab check, of the sign of a guest's effect on adhesion. With the guest in the lowest form that counted on either face, r²SCAN (in some cases r²SCAN+rVV10) had the right sign in 12 of 13 cases where it lowers a measured adhesion, and in 6 of 11 where it raises one (3 of 11 before we found values on oxides' faces unsound, and stopped counting them). With the guest kept on the wire's face those were 9 of 13 and 9 of 11. Most of the measurements are loose, and a bare face can be far more reactive than a real one.", "doubts": ["Some of these results are doubtful; see the notes after them."], "with_the_guest_on_the_face_of_the_wire": {"form": "added, 0.9 Å beneath the outermost plane of the face of Rh", "r²SCAN": {"guest_to_neighbours_A": {"Rh": [2.01, 2.01, 2.01, 2.07, 2.07, 2.07]}, "guest_Voronoi_volume_A3": 8.5, "largest_move_of_the_host_A": 0.26, "guest_Bader_charge_e": 0.33, "change_in_work_function_eV": -0.01, "segregation_energy_eV": -0.33}, "change_in_work_of_separation_eV_per_guest": {"r²SCAN": 0.07, "PBEsol": -0.05, "RPBE": 0.11}, "at_this_coverage": {"r²SCAN": {"J_m2": 0.01, "percent_of_the_clean_work": 0.5}}, "agreement": "In r²SCAN and RPBE it raises the work of this parting, which isn't the easiest. In PBEsol the value is within 0.05 eV of zero. They span 0.16 eV, or 145% of the largest."}, "with_the_guest_on_the_face_of_the_other_material": {"form": "added, 0.3 Å beyond the outermost plane of the face of AlN", "r²SCAN": {"guest_to_neighbours_A": {"N": [1.52, 1.52, 1.54]}, "largest_move_of_the_host_A": 0.36, "guest_Bader_charge_e": 2.16, "change_in_work_function_eV": 0.35}, "at_this_coverage": {"r²SCAN": {"J_m2": -0.58, "percent_of_the_clean_work": -18.4}}}, "notes_on_the_results": {"doubts": ["In r²SCAN, PBEsol and RPBE, on the faces, the cell without the guest is magnetic, and the guest can change its moments."]}}, "structure": {"about": "The lowest form at the interface, relaxed in r²SCAN, in Å, from the guest outwards. The interface is normal to z.", "cell": [[8.062, 4.655, 0.0], [-8.062, 4.655, 0.0], [0.0, 0.0, 25.619]], "atoms": "B 0.00 0.00 0.00; N -0.35 0.06 1.36; Rh -1.19 -0.85 -1.28; Rh 0.26 1.64 -1.13; Rh 1.68 -0.85 -0.92; Al 1.51 0.06 1.77; Al -1.34 -1.53 1.64; Al -1.33 1.65 1.68; N 2.24 -1.49 1.10; N 2.30 1.61 1.11; Rh -2.50 1.55 -0.97; Rh 0.32 0.01 -3.23; N -0.42 -3.05 1.08; Rh 0.17 -3.11 -0.99; N -0.45 3.16 1.04; Rh 2.86 1.56 -0.96; N -3.11 -1.47 1.04; N -3.07 1.58 1.09; Al 1.35 -3.06 1.61; Al 1.35 3.15 1.59; N 1.39 0.05 3.62; Rh -3.71 -0.86 -1.00; Rh -1.02 3.81 -1.01; N -1.35 -1.51 3.53; Rh -2.42 0.05 -3.28; Rh -2.41 -3.12 -1.11; Rh -1.07 2.32 -3.24; Al -0.44 0.04 4.11; N -1.34 1.61 3.56; Rh -1.03 -2.36 -3.31; Rh 1.62 -2.33 -3.19; Rh 1.66 2.35 -3.23; Al -4.03 0.05 1.59; Rh 2.98 0.01 -3.16; Rh 4.38 -0.68 -0.97; Al 4.05 -1.53 1.60; Al 4.08 1.61 1.60; N 1.35 -3.06 3.52; N 1.33 3.14 3.51; Al 2.25 -1.53 4.13; Al 2.26 1.62 4.13; N 4.92 0.03 1.04; Al -0.45 -3.06 4.10; Al -0.45 3.16 4.11; N -4.04 0.05 3.51; Al -3.14 -1.50 4.11; Al -3.14 1.59 4.11; Rh -5.10 1.54 -1.09; Rh -3.74 -2.34 -3.22; Rh -3.76 2.37 -3.18; N 4.03 -1.52 3.51; Rh -1.04 0.80 -5.41; N 4.05 1.60 3.51; Rh 0.32 -1.54 -5.39; Rh 1.66 0.79 -5.39; N -5.83 0.04 1.03; Rh -5.05 0.00 -3.20; N -0.47 0.04 6.00; Rh -2.37 -1.54 -5.42; Rh 0.32 3.12 -5.41; Rh 3.00 -1.53 -5.39; Al 4.92 0.04 4.09; Rh -6.37 -0.67 -1.00; Rh 5.69 -0.01 -3.20; N 2.22 -1.52 6.02; N 2.22 1.60 6.01; Rh -3.74 0.79 -5.41; Rh -2.38 3.12 -5.39; Al 1.32 0.04 6.58; Rh -1.03 -3.89 -5.41; N -0.47 -3.07 6.00; N -0.47 3.15 6.00; Al -1.37 -1.51 6.58; Al -1.37 1.59 6.58; Al 6.72 0.05 1.58; N -3.16 -1.51 6.00; N -3.16 1.59 6.00; Rh 4.34 0.79 -5.40; Al -5.83 0.04 4.09; Al 1.31 -3.07 6.58; Al 1.32 3.15 6.59; Rh -5.06 -1.53 -5.39; N 6.71 0.05 3.50; Rh -1.01 -0.76 -7.59; Al -4.06 0.04 6.58; N 4.90 0.04 5.99; Rh 0.33 1.57 -7.58; Rh 1.68 -0.76 -7.58; Al 4.01 -1.51 6.59; Al 4.01 1.59 6.59; Rh -2.36 1.57 -7.59; Rh 0.33 -3.09 -7.59; Rh 3.02 1.57 -7.59; N -5.85 0.04 5.99; Rh -7.76 -0.01 -3.19; Rh -6.41 0.79 -5.40; Rh -3.70 -0.76 -7.59; Rh -2.36 -3.09 -7.59; N 1.29 0.03 8.48; Rh -1.01 3.89 -7.59; N -1.39 -1.51 8.48; N -1.40 1.58 8.48; Rh 4.36 -0.76 -7.58; N 1.28 -3.07 8.48; Al -0.49 0.05 9.11; N 1.29 3.14 8.48; Rh -5.05 1.57 -7.59; Al 6.69 0.04 6.58; N -4.08 0.03 8.48; N 3.98 -1.51 8.48; Al 2.20 -1.54 9.11; N 3.97 1.58 8.48; Al 2.17 1.58 9.11; Al -0.52 -3.07 9.11; Al -0.49 3.12 9.11; Al -3.18 -1.54 9.11; Rh 0.36 0.02 -9.77; Al -3.21 1.58 9.11; Rh -6.39 -0.76 -7.58; Rh -2.34 0.02 -9.78; Rh -1.00 -2.30 -9.77; Rh -0.99 2.34 -9.78; Rh 1.69 -2.31 -9.77; Rh 1.69 2.36 -9.77; Rh 3.04 0.02 -9.78; Al 4.88 0.05 9.11; Rh -3.68 -2.31 -9.77; Rh -3.68 2.35 -9.77; N 6.67 0.03 8.48; Al -5.87 0.05 9.11; Rh -5.02 0.02 -9.77; Rh 5.73 0.02 -9.77; Rh -0.95 -0.75 11.50; Rh 0.39 1.58 11.45; Rh 1.73 -0.74 11.50; Rh -2.29 1.59 11.50; Rh 0.40 -3.07 11.50; Rh 3.09 1.59 11.50; Rh -0.96 0.79 -11.95; Rh 0.37 -1.53 -11.94; Rh -2.29 -3.07 11.45; Rh -3.64 -0.74 11.50; Rh 1.72 0.82 -11.95; Rh -0.95 3.91 11.50; Rh -2.34 -1.53 -11.95; Rh 4.43 -0.75 11.50; Rh 0.35 3.13 -11.95; Rh 3.04 -1.53 -11.95; Rh -7.71 0.02 -9.78; Rh -3.65 0.82 -11.95; Rh -2.32 3.13 -11.94; Rh -4.98 1.58 11.45; Rh -0.97 -3.83 -11.95; Rh 4.41 0.79 -11.95; Rh -5.00 -1.52 -11.94; Rh -6.32 -0.75 11.50; Rh -6.34 0.79 -11.95"}, "run_times": ["relaxations with the learned potential PET-MAD, which propose the guest's sites, 4 runs (108 to 156 atoms): 91 to 285 s each on 16 vCPUs (AMD EPYC, Intel Xeon).", "r²SCAN relaxation, 12 runs (108 to 157 atoms): 135 to 828 s each on 8 vCPUs (AMD EPYC, Intel Xeon).", "r²SCAN single point, with a search for lower electronic states, in the DFT code, 2 runs (108 to 156 atoms): 35 to 165 s each on one H200.", "r²SCAN single point, with a search for lower electronic states, in the DFT code, 9 runs (108 to 157 atoms): 429 to 1,327 s each on 16 vCPUs (AMD EPYC, Intel Xeon).", "PBEsol stresses of the perfect crystal, for its lattice, in the DFT code (1 atoms): 6 s on 16 vCPUs (AMD EPYC).", "PBEsol single point, with a search for lower electronic states, in the DFT code, 2 runs (109 to 157 atoms): 327 to 531 s each on 16 vCPUs (AMD EPYC, Intel Xeon).", "PBEsol single point, with a search for lower electronic states, in the DFT code, 3 runs (108 to 157 atoms): 25 to 38 s each on one H100.", "RPBE stresses of the perfect crystal, for its lattice, in the DFT code (1 atoms): 5 s on 16 vCPUs (AMD EPYC).", "RPBE single point, with a search for lower electronic states, in the DFT code, 2 runs (109 to 157 atoms): 303 to 554 s each on 16 vCPUs (AMD EPYC, Intel Xeon).", "RPBE single point, with a search for lower electronic states, in the DFT code, 3 runs (108 to 156 atoms): 24 to 33 s each on one H200.", "PBEsol single point, with a search for lower electronic states, in the DFT code, 2 runs (156 atoms): 25 to 29 s each on one H200.", "r²SCAN relaxation (156 atoms): 34 s on one H200.", "r²SCAN relaxation, in which at least one calculation stopped for want of memory: 2,524 s on 16 vCPUs (AMD EPYC).", "r²SCAN relaxation, 7 runs (155 to 157 atoms): 38 to 67 s each on one H100.", "r²SCAN relaxation (157 atoms): 1,112 s on 16 vCPUs (AMD EPYC).", "r²SCAN single point, with a search for lower electronic states, in the DFT code, 3 runs (157 atoms): 65 to 159 s each on one H100.", "RPBE single point, with a search for lower electronic states, in the DFT code, 2 runs (157 atoms): 41 to 96 s each on one H100."]}